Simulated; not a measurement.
{"formula": "BaCoN3", "space_group": "C2/m", "property": "Bader charges", "method": {"name": "r²SCAN, with Bader's analysis of the density", "program": "our DFT code", "known_error": "In our tests on over 100 crystals, our DFT code's and VASP's mean charges of an element differed by 0.01 e in the median, and by about 0.3 e at most, in perchlorates, where our DFT code's match a calculation with all the electrons."}, "notes": ["Sites are numbered by element in the order of the structure's list, and are given only where an element's atoms differ by 0.05 e or more.", "A Bader charge is not an oxidation state: in a salt it's usually smaller, and in an alloy it also counts how the atoms share the space.", "Our own script averages the atoms' charges, and gives any maximum of the density on a bond between two like atoms of a non-metal or metalloid to those atoms.", "The remaining notes are on the crystal's structure and ground state.", "r²SCAN can choose the wrong magnetic order, or give one to a crystal that really has none."], "caution": "The crystal's structure or ground state is in some doubt; see the notes after the results.", "values": {"mean_charges_e": {"Ba": 1.51, "Co": 0.72, "N": -0.74}, "charges_of_unlike_sites_e": {"N1": -0.37, "N2": -1.36, "N3": -0.5}, "mean_basin_volumes_Å3": {"Ba": 27.6, "Co": 16.4, "N": 16.5}}, "structure": {"cell": {"a": 11.486, "b": 4.349, "c": 7.682, "beta": 100.87}, "sites": [["Ba", "4i", 0.1762, 0, 0.2788], ["Co", "4i", 0.4651, 0, 0.3585], ["N", "4i", 0.3541, 0, 0.993], ["N", "4i", 0.3803, 0, 0.533], ["N", "4i", 0.4032, 0, 0.1402]], "relaxed_in": "r²SCAN", "starting_structure": "a calculated one from the Open Quantum Materials Database"}, "ground_state": {"method": "r²SCAN", "program": "our DFT code", "energy_above_hull_meV_per_atom": 0, "magnetic_order": "antiferromagnetic"}, "notes_on_the_results": {"notes": ["The remaining notes are on the crystal's structure and ground state.", "Without a U, the gap in r²SCAN of a compound with moments on an open d shell can be several times too narrow."]}, "run_times": {"this_property": ["Our DFT code, r²SCAN single point with Bader charges (20 atoms, 120 k-points, spin-polarised): 49 s on 16 vCPUs (AMD EPYC)."]}}